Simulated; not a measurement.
{"formula": "EuRh3B2", "space_group": "P6/mmm", "property": "optical response and colour of a metal", "method": {"name": "r²SCAN", "program": "dft", "known_error": "In our tests on 21 metals, its reflectance near 633 nm missed the measured one by 4 percentage points in the median, but by 19 to 28 in copper, TiN and AuAl₂, and in an earlier test by 38 in VN."}, "notes": ["The spectrum is that of independent particles, without local fields or spin–orbit coupling. The free electrons' damping isn't calculated, but taken as 0.1 eV. The transitions between bands are smeared by 0.1 eV, and their lifetimes, which would smooth peaks and dips, are left out.", "A reflectance is a flat surface's at normal incidence, and the colour is that of its mirror reflection in daylight. They and ε are means over polarisations. The film is free-standing and has that mean ε, and the sunlight is AM1.5G. The sphere is far smaller than the wavelength, and a value for a range is a mean over photon energy.", "These are the figures of the magnetic order that is given, and can change much with that order. The plasma energy and colour can be far off if the moments are false. r²SCAN misplaces the f levels of Eu, so the transitions from or to them are unreliable.", "The lowest plasmon is taken as the first energy at which ε₁ rises through zero with an ε₂ under 2, or under 5 if that zero is sharp. The strongest peak of energy loss can lie far higher. Over 8 eV ε₁ often grazes zero, so the plasmon can be many eV wide, and another zero could have counted. Its energy hasn't been tested against measurement.", "The remaining notes are on the crystal's structure and ground state.", "r²SCAN puts Eu's filled 4f levels too high, which narrows the gap of a compound of divalent Eu or closes it, and its volume can be 5% too small. It also binds trivalent Eu too weakly, by about 0.6 eV for each Eu atom beyond its usual error, in our test against measurement.", "r²SCAN can choose the wrong magnetic order in a metal."], "values": {"unscreened_plasma_energy_of_free_electrons_eV": 3.3, "least_unscreened_plasma_energy_over_polarisations_eV": 2.81, "polarisation_of_plasmon_and_onset": "along c", "lowest_plasmon_eV": 12.95, "interband_onset_eV": null, "reflectance_percent": {"450 nm": 42, "550 nm": 50, "633 nm": 54, "650 nm": 54}, "permittivity_at_633_nm": {"ε1": -0.44, "ε2": 21}, "interband_ε2": {"0.5 eV": 67, "0.75 eV": 33, "1 eV": 23, "1.25 eV": 21, "1.5 eV": 19, "2 eV": 19, "3 eV": 11, "5 eV": 7.6}, "plasmonic_quality_−ε1/ε2_at_633_nm": 0.02, "colour_CIELAB": {"L*": 76, "a*": 0, "b*": 8, "C*": 8}, "sunlight_absorbed_by_an_opaque_piece_percent": 47, "daylight_through_a_10_nm_film_percent": 27, "width_of_hyperbolic_range_eV": 0.0, "absorption_of_a_small_sphere_in_water_um2_per_um3": {"400 to 700 nm": 16, "700 to 1350 nm": 5.8}, "mean_interband_ε2_from_800_to_2500_nm": 29}, "structure": {"cell": {"a": 5.609, "c": 2.929}, "sites": [["Eu", "1a", 0, 0, 0], ["Rh", "3g", 0.5, 0, 0.5], ["B", "2c", "1/3", "2/3", 0]], "relaxed_in": "r²SCAN", "starting_structure": "a measured one from the Crystallography Open Database"}, "ground_state": {"method": "r²SCAN", "program": "dft", "energy_above_hull_meV_per_atom": 0, "magnetic_order": "ferromagnetic"}, "notes_on_the_results": {"notes": ["The free electrons' plasma energy is 3.30 eV (2.8 across c and 4.1 along c). The plasmon is given for light polarised along c, where the crystal conducts best. That polarisation's ε₁ first rises through zero at 1.30 eV, but with an ε₂ of 9.4 that is too damped to count as a plasmon. The lowest zero that is sharp, or has little loss, is the plasmon at 12.95 eV.", "For light polarised along c, the ε₂ of the transitions between bands is already over 1 at 0.3 eV, the lowest energy that is looked at, so no onset is given. A clear window, in which it stays under 1 just above the plasmon, is looked for only where the plasmon lies under 5 eV.", "At 633 nm, by axis, ε is 1.6 + 17i across c and −4.6 + 28i along c. Depending on the polarisation, it reflects 49% across c and 62% along c, a contrast of 13 points.", "The absorption of a small sphere of it in water has no strong, clear peak between 0.5 and 5 eV, but rises to 54 μm² per μm³ by 5 eV. The sphere's plasmon needs ε₁ near −3.5 and a small ε₂.", "From 7.17 eV to 8 eV, the highest that is looked at, ε₁ is negative for one polarisation and positive for another, and that is the widest of several such stretches. But to count as hyperbolic it has to be larger in size than ε₂ in both, and no such range is 0.05 eV wide. Within that stretch it comes nearest at 7.56 eV, where ε is 1.0 + 5.4i across c and −1.7 + 7.7i along c."]}, "run_times": {"this_property": ["r²SCAN single point with independent-particle optics (6 atoms, 1,700 k-points, 53 empty bands, spin-polarised): 19 min on 4 vCPUs (AMD EPYC)."]}}